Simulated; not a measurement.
{"film": "NbSi2", "face": "NbSi₂(10-12)", "precursor": "Nb(CH3O)5", "co_reactants": ["SiCl4", "H2"], "about": "A calculated cycle of thermal atomic layer deposition (ALD), in growth on one face of the film itself, so it says nothing of nucleation on another material. Its values are calculated, and use a measurement only where they say so. The precursor and the process may never have been tried, and volatility wasn't calculated. * marks an adsorbed species, (g) a gas and (s) a solid. Formulas show which atoms are joined, and no multiple bonds.", "caveat": "In rev-vdW-DF2's tests of this slab with Cl, CO and an adatom, a finer k-mesh than the energies' moved an energy of adsorption by up to 0.006 eV (0.5%), a wider cell (where the site was the same) by 0.01 eV (1.0%), and more held layers by 0.03 eV (2.5%), where the percentages are of those energies' mean size.", "series": ["Thermal ALD on NbSi₂(10-12) with SiCl4 and then H2, in which the metal's precursor changes", "Thermal ALD on NbSi₂(10-12) from Nb(CH3O)5, in which the co-reactant changes", "Thermal ALD from Nb(CH3O)5 and SiCl4 and then H2, in which the film or its face changes"], "conditions": "Nb(CH3O)5 at 10 Pa for 2 s, then SiCl4 at 100 Pa for 10 s, then H2 at 100 Pa for 10 s, each followed by 5 s in vacuum. Single Nb(CH3O)5 units are in equilibrium with larger molecules, which are taken to land as such units with no barrier.", "method": {"slab": "The slab was cut from the crystal at rev-vdW-DF2's lattice (a = 4.810, c = 6.607 Å), and is 7.6 Å thick, with its lowest 52% of atoms held and Si outermost. In rev-vdW-DF2 it had the lowest surface energy, by only 1 to 3%, of 24 endings of 6 low-index faces that aren't polar, each in its smallest cell, at chemical potentials midway between those of the film's equilibria with its two neighbouring solids.", "dft": "Plane-wave PAW DFT in our DFT code. Each adsorbed fragment and each step was calculated alone on a slab about 11 to 14 Å wide. Learned potentials proposed poses and paths, and rev-vdW-DF2 gave the structures and the adsorbates' harmonic vibrations. r²SCAN+rVV10, optB88-vdW and RPBE are single points on those. optB88-vdW is close kin to rev-vdW-DF2, so their agreement shows little. RPBE has no dispersion, and can leave a molecule unbound on those structures, which acts as a false barrier to its landing, so its kinetics means little for bulky precursors.", "network": "The steps were listed by rule: the loss of each ligand, the scissions of small fragments, chosen transfers of H and of ligands, and the ways to volatile products. A step outside that list may be faster. A metal complex or silane that any of our cycles doses is taken only in the pose in which it lands, even where a step makes it on the face. Some have a form that is lower by 0.2 to about 2 eV, so such a step can be far too slow. No step here joins C* to C2*, which can matter. ", "rates": "Harmonic transition-state theory, on the adsorbates' own modes less a saddle's lowest, with those under 50 cm⁻¹ raised to that, and ideal gases with their full entropy. There's no tunnelling, and equivalent paths count once. Diffusion and a molecule's landing in its adsorbed state are assumed to have no barrier. An atom joins or leaves a solid, with no barrier, as a bare adatom. On a flat face a lone one usually lies well above the solid, so the last ligand may leave more easily at a real step or island. A metal atom can also do so with one of the face's O, as at a kink, and in a further run with one halogen. Either can give etching, which may or may not be real. Where DFT's layers of a compound film's own elements, or of Al or Zn, gather into islands, atoms also pass straight between those and the solids, which can speed etching as well as growth, though a step's values are a lone adatom's. Other atoms first have to leave theirs.", "simulation": "Our own mean-field rate equations, with 15 sites a nm² and nothing fitted to measurements, ran from the clean face for up to 100 cycles. Residues can go on building up for thousands, so even a growth that isn't marked as still changing may later fall, or stop. By-products never return, one with a metal, Si or B but no C or H leaves no faster than its vapour pressure in that functional allows (where it isn't also a reactant, and the calculated solids and 100 Pa of O2 can make it up; RPBE's is often many powers of ten above the others', and can give false etching), and the face keeps its structure. In a cycle, residues stay on top and block the face, and a solid that their chemical potentials favour is only noted. The precursor was also run by itself, on the steps that all its cycles on this face share, and once more with its metal's carbides, nitrides, oxides and phosphides free to grow and one atomic layer of the film within reach. Any carbon of its own can also become graphite, with no barrier, in a third such run, and in no other. In those three its own O, and its N except on a nitride, are crowded as its other fragments are. No other solid has a surface of its own, so the model can miss the growth of an oxide that ends a real window. The cycles ended sooner only where they repeated exactly, or were very slow to integrate. Any others are marked as still changing if their deposit varied by over 5% plus 0.005 atoms a nm² in the last 30, unless they swing. A swing's mean can depend on the time steps. The metal and each calculated compound of the film's two elements can grow, with no barrier to nucleation or to mixing, though a bare metal atom reaches a compound only through its pure solid, and one atomic layer of the earlier film can react in each cycle, or in the whole of a reactant's run by itself. Many windows rest on that depth. Si or B that nothing takes up stays adsorbed, so its dose limits itself by assumption. Bare foreign adatoms that are under 1e-20 a site name no solid, unless the face also holds islands of them, or bare carbon chains.", "crowding": "A fragment's binding weakens as in DFT's layers of it, or of one with the same two or more atoms other than H, and steeply beyond the densest, which a small cell can make too sharp for a large ligand. Any other, and NH3, is raised by the layer's spreading pressure times its van der Waals footprint, and if it's volatile by at most its binding. Any attraction in DFT's layers is left out, unless single atoms gather into islands. A gas with a calculated vapour pressure counts as volatile above 1e-4 Pa, a sharp switch that can itself start or stop the growth. Only this cycle's own layers lend their curves, so another cycle on this face may crowd the same fragment differently. A molecule that may lie on top of the layer takes almost no room, so one that evaporates slowly can pile up past a layer. A metal complex's saddle is raised as its reactants are, and any other by the mean of its two sides. There are no hydrogen bonds between unlike species, so NH3 and H2O are hindered too much. In 5678 of our rev-vdW-DF2 calculations of a fragment or a saddle in a layer of another, made after this rule was chosen, the mean rise was 0.52 eV, and 0.80 eV by this rule, whose mean error was 0.50 eV (77% of the rises' mean size). 40% of those layers were of O, CO, Cl or F, and 75% on pure metals. A full layer can jam, since a step's products need their whole size in it, which can give a false lack of growth. Growth can be very sensitive to those sizes: making one residue 7% smaller cut one cycle's a hundredfold, and giving fragments that differ only in H their own sizes, in place of one, moved some onsets by over 200 K, in several functionals alike. The model also assumes that H crowds only H, that bare metal atoms crowd only each other, that a co-reactant's own O, N, halogen, Si, B, Al or Zn species crowd only each other (but for O beside a halide or oxide precursor), and that all the rest crowd each other. In DFT's layers those groups do crowd each other. The assumption stands in for a real layer's defects and for reactions on top of it, so the groups' amounts can add up to more than a real face holds. One further run has a single group."}, "checks_against_measurements": ["This model missed our pass mark against published processes (70% of each outcome right, and temperatures within 50 K, better than guessing their median and 75% in order). So did an earlier version, whose cases guided its changes. It ran at its own doses, on flat faces, and is fitted to no case, but wasn't built blind to any. Growth counted, self-limited or not, at any temperature that the paper tried, unless one foreign solid stayed favoured. The figures are rev-vdW-DF2's. Its new cases are too few for a pass. Of 6 processes that grew the metal, it grew it in 3, but all of those are just old cases with one more dose. In 6 that grew an oxide or a nitride, it grew no metal, but nothing else either. For 7 precursors, its temperatures of decomposition were a mean 219 K from the published ones (42% of the absolute temperature; +162 K with its sign), or 120 K (23%; +40 K) if their carbon can become graphite, against 85 K for guessing their median. Many of the published ones are only upper bounds, and one is disputed. On the old cases, which are no test of the changes, it grew the metal in 19 of the 24 that did (RPBE in 4, and rev-vdW-DF2 in 2 if every adsorbate crowds every other), and wrongly in 3 of the 11 that didn't. It was off by 78 K (16%; +58 K) in 18 lowest reported temperatures of growth, against 47 K for guessing, and by 267 K (50%; +255 K) in 8 of decomposition, or 126 K (24%; +37 K) with graphite, against 86 K. Temperatures outside 50 to 650 °C count as those ends, and without graphite 9 of the 15 precursors didn't decompose below 650 °C. Most of the processes that grew the metal burn the ligands of Ru, Rh or Ir, and none confirms the model's growth from a chloride, or of a silicide or an aluminide.", "Against the tabulated enthalpies of 26 whole reactions of 12 precursors (halides, carbonyls and RuO₄), for each molecule of precursor, the mean absolute error was 1.57 eV (47% of the mean size) in rev-vdW-DF2, 1.59 (47%) in r²SCAN+rVV10, 1.94 (57%) in optB88-vdW and 1.76 (52%) in RPBE. Every one was too far uphill in every method, so the methods' spread doesn't show this error. VASP repeated three of them in all but RPBE, and was a further 0.05 to 0.36 eV uphill (2% to 13% of the error). In rev-vdW-DF2, 93 differences between them of over 0.3 eV (5.1 on average) were 15% off, and 95% had the right sign. So rev-vdW-DF2 missed our pass mark (0.5 eV and 15%). For 3 that burn two precursors' ligands, the mean absolute error was 5.53 eV (8.9% of the mean size) in rev-vdW-DF2, 4.46 (7.1%) in r²SCAN+rVV10, 5.67 (9.1%) in optB88-vdW and 4.88 (7.8%) in RPBE. So rev-vdW-DF2 missed our pass mark (the same).", "Against 15 barriers of small molecules on Ru, Rh, Ir and NiAl, derived from measurements (three are those of functionals that match molecular beams, one of them RPBE), the mean absolute error was 0.41 eV (46% of the mean size) in rev-vdW-DF2, 0.50 (55%) in r²SCAN+rVV10, 0.35 (39%) in optB88-vdW and 0.16 (18%) in RPBE. On average rev-vdW-DF2 put the 7 from the gas 0.56 eV (77%) too low, the 5 splittings on the surface 0.29 eV (31%) too low and the 3 recombinations 0.28 eV (22%) too high. In rev-vdW-DF2, 29 differences between them of over 0.2 eV (0.87 on average) were 58% off, and 86% had the right sign. So rev-vdW-DF2 missed our pass mark (0.2 eV and 25%, with differences under 50% off and 85% right in sign). RPBE met it. Trends between faces are barely tested. No measured case had a halogen, a precursor or a large ligand, or was on Mo or a silicide.", "Against 9 binding energies of H, O and small molecules on Ru, Rh and Ir, derived from measurements, the mean absolute error was 0.33 eV (29% of the mean size) in rev-vdW-DF2, 0.49 (43%) in r²SCAN+rVV10, 0.33 (29%) in optB88-vdW and 0.29 (25%) in RPBE. In rev-vdW-DF2, all of them were too strong. RPBE's error is mostly that of NH₃ and two alkanes, which it binds too weakly or not at all. In rev-vdW-DF2, 7 differences between them of over 0.2 eV (0.61 on average) were 25% off, and 100% had the right sign. So rev-vdW-DF2 missed our pass mark (0.2 eV and 25%, with differences under 50% off and 85% right in sign). Trends between faces are barely tested. No measured case had a halogen, a precursor or a large ligand, or was on Mo or a compound."], "this_network": {"fragments": 68, "steps": {"with a saddle": 99, "with no saddle on their lowest proposed path": 2, "with an estimated top": 2, "dropped, since a fragment of theirs falls apart by itself": 1}, "layers": 16}, "how_steps_are_given": "Each functional's list is the reaction energy and the barrier (electronic, in eV), and log10 of the rate constant per second at 200, 300 and 400 °C. All are for the bare face, and count from reactants that lie apart, so crowding changes them. A rate is the constant times each reactant's coverage, and a landing's is for one site at its dose's pressure. The bonds and the prefactor are rev-vdW-DF2's, and the prefactor goes with the electronic barrier at 300 °C. The lists of fastest steps rank only scissions, chosen transfers and desorption, and not additions or most other reverse steps, which may be faster.", "cycle": {"simulation": "rev-vdW-DF2's at 400 °C", "outcome": "no growth of NbSi2, with solid SiO2 favoured", "route": "A closed route for one unit of film, which doesn't run at any useful rate. It's pieced together from the commonest steps in any of that simulation's cycles, with a preference for taking up a co-reactant and for ordinary by-products.", "net": {"reaction": "Nb(CH3O)5(g) + 2 SiCl4(g) + 3/2 H2(g) → NbSi2(s) + 5 HCHO(g) + 8 HCl(g)", "electronic energy, and free energy at 200, 300 and 400 °C with each gas at 1 bar, in eV": {"rev-vdW-DF2": [13.44, 6.68, 5.48, 4.28], "r²SCAN+rVV10": [14.71, 7.95, 6.74, 5.55], "optB88-vdW": [14.19, 7.43, 6.23, 5.03], "RPBE": [11.98, 5.22, 4.02, 2.82]}, "agreement": "The functionals agree on the sign at 300 °C, where they differ by up to 2.72 eV, or 48% of its mean size.", "by_other_methods": {"about": "Enthalpy at 298 K, partly from measurement. The gases and the solid's free atoms are in each method, in Gaussians, with rev-vdW-DF2's vibrations. The atoms condense by their elements' measured enthalpies of sublimation (CRC Handbook, 2000), and a compound forms from its elements in rev-vdW-DF2. It has no spin–orbit coupling, whose lowering of a heavy atom would put deposition further downhill. No rate or simulation uses it. Against the tabulated enthalpies of 12 reductions of gaseous halides and oxides by H₂, the mean absolute error was 0.46 eV (20% of the mean size) in ωB97M-V, 0.55 (23%) in ωB97M(2) and 0.35 (15%) in CCSD(T). So ωB97M-V missed our pass mark (0.5 eV and 15%). On the 26 reactions by which the slabs' methods were checked, the mean absolute error was 0.72 eV (21% of the mean size) in ωB97M-V, 0.85 (25%) in ωB97M(2) and 0.32 (9.4%) in CCSD(T). On the 3 that burn ligands, the mean absolute error was 1.68 eV (2.7% of the mean size) in ωB97M-V, 1.68 (2.7%) in ωB97M(2) and 0.32 (2.1%) in CCSD(T) (on the 1 that gave a value). No scored case had Rh or Ir.", "enthalpy_at_25_°C_eV": {"CCSD(T)": 11.73, "ωB97M-V": 11.98, "ωB97M(2)": 12.05}}}, "doses": [{"dose": "Nb(CH3O)5", "sum": "3/7 NbSi2(s) + Nb(CH3O)5(g) → 2/7 Nb5Si3(s) + 5 HCHO(g) + 5/2 H2(g)", "steps": [{"step": "Nb(CH3O)5(g) → Nb(CH3O)5*", "rev-vdW-DF2": [-2.5, 0.0, 3.7, 3.7, 3.6], "r²SCAN+rVV10": [-2.87, 0.0, 3.7, 3.7, 3.6], "optB88-vdW": [-2.5, 0.0, 3.7, 3.7, 3.6], "RPBE": [-0.08, 0.0, -6.1, -6.0, -5.9]}, {"step": "Nb(CH3O)5* → Nb(CH3O)4* + CH3O*", "rev-vdW-DF2": [-0.51, 0.12, 12.1, 12.3, 12.4], "r²SCAN+rVV10": [-0.53, 0.12, 12.1, 12.3, 12.4], "optB88-vdW": [-0.5, 0.11, 12.1, 12.3, 12.5], "RPBE": [-0.76, 0.0, 13.0, 13.1, 13.1], "bonds_at_the_saddle": "Nb–O 2.84 Å", "log10_prefactor": 13.3}, {"step": "Nb(CH3O)4* → Nb(CH3O)3* + CH3O*", "note": "Its lowest proposed path had no saddle. Any further barrier is the height of a pose on that path over the lowest one.", "rev-vdW-DF2": [-0.45, 0.02, 13.0, 13.1, 13.1], "r²SCAN+rVV10": [-0.45, 0.03, 13.0, 13.1, 13.1], "optB88-vdW": [-0.41, 0.02, 13.0, 13.1, 13.1], "RPBE": [-0.51, 0.0, 13.0, 13.1, 13.1], "log10_prefactor": 13.3}, {"step": "Nb(CH3O)3* → Nb(CH3O)2* + CH3O*", "rev-vdW-DF2": [-0.41, 0.28, 10.2, 10.7, 11.0], "r²SCAN+rVV10": [-0.5, 0.02, 12.9, 12.9, 13.0], "optB88-vdW": [-0.39, 0.22, 10.8, 11.2, 11.4], "RPBE": [-0.59, 0.34, 9.4, 10.1, 10.5], "bonds_at_the_saddle": "Nb–O 2.65 Å", "log10_prefactor": 13.1}, {"step": "Nb(CH3O)2* → Nb(CH3O)* + CH3O*", "rev-vdW-DF2": [-0.32, 0.12, 11.5, 11.7, 11.9], "r²SCAN+rVV10": [-0.38, 0.13, 11.4, 11.7, 11.8], "optB88-vdW": [-0.29, 0.11, 11.6, 11.8, 12.0], "RPBE": [-0.33, 0.01, 12.7, 12.7, 12.7], "bonds_at_the_saddle": "Nb–O 2.99 Å", "log10_prefactor": 12.8}, {"step": "Nb(CH3O)* → Nb* + CH3O*", "rev-vdW-DF2": [0.53, 1.21, -1.5, 0.7, 2.3], "r²SCAN+rVV10": [0.28, 1.11, -0.4, 1.7, 3.1], "optB88-vdW": [0.52, 1.19, -1.2, 1.0, 2.5], "RPBE": [0.91, 1.45, -4.0, -1.3, 0.6], "bonds_at_the_saddle": "Nb–O 2.70 Å", "log10_prefactor": 11.4}, {"step": "CH3O* → HCHO* + H*", "times": "5", "rev-vdW-DF2": [0.26, 1.55, -2.7, -0.1, 1.7], "r²SCAN+rVV10": [0.25, 1.51, -2.2, 0.3, 2.1], "optB88-vdW": [0.23, 1.63, -3.5, -0.8, 1.2], "RPBE": [0.51, 1.65, -3.7, -0.9, 1.0], "bonds_at_the_saddle": "C–H 1.65 Å", "log10_prefactor": 13.6}, {"step": "HCHO* → HCHO(g)", "times": "5", "rev-vdW-DF2": [1.91, 1.91, -1.9, 1.5, 3.8], "r²SCAN+rVV10": [2.11, 2.11, -4.0, -0.2, 2.3], "optB88-vdW": [1.98, 1.98, -2.6, 0.9, 3.3], "RPBE": [1.1, 1.1, 6.8, 8.7, 9.9], "log10_prefactor": 18.3}, {"step": "2 H* → H2*", "times": "5/2", "note": "Its top is the highest of several saddles.", "rev-vdW-DF2": [0.68, 1.35, -0.7, 1.9, 3.7], "r²SCAN+rVV10": [0.78, 1.51, -2.5, 0.4, 2.5], "optB88-vdW": [0.68, 1.31, -0.3, 2.2, 4.0], "RPBE": [0.61, 1.27, 0.1, 2.6, 4.3], "bonds_at_the_saddle": "H–H 0.77 Å", "log10_prefactor": 13.7}, {"step": "H2* → H2(g)", "times": "5/2", "rev-vdW-DF2": [0.23, 0.23, 13.0, 13.1, 13.1], "r²SCAN+rVV10": [0.3, 0.3, 12.4, 12.8, 13.1], "optB88-vdW": [0.16, 0.16, 13.0, 13.1, 13.1], "RPBE": [0.02, 0.02, 13.0, 13.1, 13.1], "log10_prefactor": 15.1}, {"step": "Nb* → Nb(s)", "reaction_energy_eV": {"rev-vdW-DF2": -0.3, "r²SCAN+rVV10": 0.05, "optB88-vdW": -0.34, "RPBE": -0.16}}, {"step": "5/7 NbSi2(s) → 1/7 Nb5Si3(s) + Si*", "times": "3/5", "reaction_energy_eV": {"rev-vdW-DF2": 0.27, "r²SCAN+rVV10": 0.28, "optB88-vdW": 0.15, "RPBE": 0.23}}, {"step": "5/3 Nb(s) + Si* → 1/3 Nb5Si3(s)", "times": "3/5", "reaction_energy_eV": {"rev-vdW-DF2": -1.65, "r²SCAN+rVV10": -1.94, "optB88-vdW": -1.52, "RPBE": -1.67}}]}, {"dose": "SiCl4", "sum": "2/7 Nb5Si3(s) + 2 SiCl4(g) → 10/7 NbSi2(s) + 8 Cl*", "steps": [{"step": "SiCl4(g) → SiCl4*", "times": "2", "rev-vdW-DF2": [-0.41, 0.0, 4.8, 4.8, 4.7], "r²SCAN+rVV10": [-0.41, 0.0, 4.8, 4.8, 4.7], "optB88-vdW": [-0.52, 0.0, 4.8, 4.8, 4.7], "RPBE": [0.22, 0.22, -0.9, -0.2, 0.3]}, {"step": "SiCl4* → SiCl3* + Cl*", "times": "2", "rev-vdW-DF2": [-1.19, 0.45, 7.6, 8.4, 9.0], "r²SCAN+rVV10": [-1.1, 0.53, 6.7, 7.7, 8.4], "optB88-vdW": [-1.06, 0.5, 7.1, 8.0, 8.6], "RPBE": [-0.57, 0.76, 4.3, 5.7, 6.6], "bonds_at_the_saddle": "Si–Cl 2.17 Å", "log10_prefactor": 12.4}, {"step": "SiCl3* → SiCl2* + Cl*", "times": "2", "rev-vdW-DF2": [-0.39, 0.12, 11.2, 11.4, 11.6], "r²SCAN+rVV10": [-0.5, 0.15, 10.9, 11.1, 11.3], "optB88-vdW": [-0.38, 0.15, 10.9, 11.1, 11.3], "RPBE": [-0.44, 0.2, 10.4, 10.8, 11.0], "bonds_at_the_saddle": "Cl–Si 2.42 Å", "log10_prefactor": 12.5}, {"step": "SiCl2* → SiCl* + Cl*", "times": "2", "rev-vdW-DF2": [-0.88, 0.21, 10.2, 10.6, 10.9], "r²SCAN+rVV10": [-0.96, 0.3, 9.2, 9.8, 10.2], "optB88-vdW": [-0.76, 0.31, 9.1, 9.7, 10.1], "RPBE": [-0.69, 0.27, 9.6, 10.1, 10.4], "bonds_at_the_saddle": "Si–Cl 2.34 Å", "log10_prefactor": 12.4}, {"step": "SiCl* → Cl* + Si*", "times": "2", "rev-vdW-DF2": [-0.1, 0.69, 5.3, 6.6, 7.5], "r²SCAN+rVV10": [-0.1, 0.89, 3.1, 4.8, 5.9], "optB88-vdW": [-0.16, 0.71, 5.1, 6.4, 7.3], "RPBE": [0.0, 0.83, 3.8, 5.3, 6.4], "bonds_at_the_saddle": "Si–Cl 2.62 Å", "log10_prefactor": 12.6}, {"step": "1/7 Nb5Si3(s) + Si* → 5/7 NbSi2(s)", "times": "2", "reaction_energy_eV": {"rev-vdW-DF2": -0.27, "r²SCAN+rVV10": -0.28, "optB88-vdW": -0.15, "RPBE": -0.23}}]}, {"dose": "H2", "sum": "4 H2(g) + 8 Cl* → 8 HCl(g)", "steps": [{"step": "H2(g) → H2*", "times": "4", "rev-vdW-DF2": [-0.23, 0.0, 5.5, 5.3, 5.2], "r²SCAN+rVV10": [-0.3, 0.0, 5.8, 5.7, 5.7], "optB88-vdW": [-0.16, 0.0, 4.9, 4.8, 4.7], "RPBE": [-0.02, 0.0, 3.3, 3.5, 3.6]}, {"step": "H2* → 2 H*", "times": "4", "note": "Its top is the highest of several saddles.", "rev-vdW-DF2": [-0.68, 0.67, 6.6, 7.8, 8.7], "r²SCAN+rVV10": [-0.78, 0.73, 6.0, 7.3, 8.3], "optB88-vdW": [-0.68, 0.63, 7.0, 8.2, 9.1], "RPBE": [-0.61, 0.65, 6.8, 8.0, 8.9], "bonds_at_the_saddle": "H–H 0.77 Å", "log10_prefactor": 13.7}, {"step": "Cl* + H* → HCl*", "times": "8", "rev-vdW-DF2": [1.67, 1.72, -4.6, -1.4, 0.9], "r²SCAN+rVV10": [1.86, 1.88, -6.3, -2.8, -0.3], "optB88-vdW": [1.62, 1.7, -4.4, -1.2, 1.0], "RPBE": [1.36, 1.48, -2.0, 0.8, 2.7], "bonds_at_the_saddle": "Cl–H 1.36 Å", "log10_prefactor": 13.7}, {"step": "HCl* → HCl(g)", "times": "8", "rev-vdW-DF2": [0.23, 0.23, 11.8, 12.1, 12.3], "r²SCAN+rVV10": [0.23, 0.23, 11.9, 12.1, 12.3], "optB88-vdW": [0.27, 0.27, 11.4, 11.8, 12.0], "RPBE": [-0.02, 0.0, 13.0, 13.1, 13.1], "log10_prefactor": 14.1}]}]}, "competing_reactions": {"fastest_steps_of_each_reactant_and_ligand": {"Nb(CH3O)5*": [{"step": "Nb(CH3O)5* → Nb(CH3O)4* + CH3O*", "values": "as above"}, {"step": "Nb(CH3O)5* + H* → Nb(CH3O)4* + CH3OH*", "rev-vdW-DF2": [0.79, 1.4, -0.5, 2.1, 3.9], "r²SCAN+rVV10": [0.89, 1.55, -2.1, 0.7, 2.7], "optB88-vdW": [0.82, 1.43, -0.8, 1.8, 3.6], "RPBE": [0.32, 1.34, 0.1, 2.6, 4.3], "bonds_at_the_saddle": "Nb–O 2.35 Å, O–H 1.26 Å", "log10_prefactor": 14.4}, {"step": "Nb(CH3O)5* → Nb(CH3O)5(g)", "rev-vdW-DF2": [2.5, 2.5, -3.1, 1.4, 4.5], "r²SCAN+rVV10": [2.87, 2.87, -7.0, -1.9, 1.7], "optB88-vdW": [2.5, 2.5, -3.0, 1.4, 4.5], "RPBE": [0.08, 0.08, 13.0, 13.1, 13.1], "log10_prefactor": 23.4}], "SiCl4*": [{"step": "SiCl4* → SiCl4(g)", "rev-vdW-DF2": [0.41, 0.41, 12.0, 12.5, 12.9], "r²SCAN+rVV10": [0.41, 0.41, 11.9, 12.5, 12.8], "optB88-vdW": [0.52, 0.52, 10.8, 11.6, 12.1], "RPBE": [-0.22, 0.0, 13.0, 13.1, 13.1], "log10_prefactor": 16.1}, {"step": "SiCl4* → SiCl3* + Cl*", "values": "as above"}], "H2*": [{"step": "H2* → H2(g)", "values": "as above"}, {"step": "H2* → 2 H*", "values": "as above"}], "CH3O*": [{"step": "CH3O* → CH3* + O*", "rev-vdW-DF2": [-1.26, 1.38, -0.2, 2.3, 4.0], "r²SCAN+rVV10": [-1.35, 1.46, -1.0, 1.6, 3.4], "optB88-vdW": [-1.32, 1.27, 1.1, 3.3, 4.8], "RPBE": [-1.09, 1.47, -1.1, 1.5, 3.3], "bonds_at_the_saddle": "C–O 2.10 Å", "log10_prefactor": 14.4}, {"step": "CH3O* → HCHO* + H*", "values": "as above"}]}, "the_precursor_alone": {"about": "One dose and purge of the precursor on the clean face at 400 °C, in rev-vdW-DF2's simulation.", "gases_given_off_less_taken_up_per_nm2": {"H2(g)": 15, "C2H2(g)": 7.5, "Nb(CH3O)5(g)": -3.2, "HCHO(g)": 0.82, "C2H4(g)": 0.029, "CH3OH(g)": 0.013, "CH4(g)": 0.0072}, "left_on_each_nm2": {"O*": 15, "Si*": 1.5, "SiOCH3*": 0.36}, "one_of_its_routes": "3/7 NbSi2(s) + Nb(CH3O)5(g) → 2/7 Nb5Si3(s) + 5/2 C2H2(g) + 5 H2(g) + 5 O*", "steps": [{"step": "Nb(CH3O)5(g) → Nb(CH3O)5*", "values": "as above"}, {"step": "Nb(CH3O)5* → Nb(CH3O)4* + CH3O*", "values": "as above"}, {"step": "Nb(CH3O)4* → Nb(CH3O)3* + CH3O*", "values": "as above"}, {"step": "Nb(CH3O)3* → Nb(CH3O)2* + CH3O*", "values": "as above"}, {"step": "Nb(CH3O)2* → Nb(CH3O)* + CH3O*", "values": "as above"}, {"step": "Nb(CH3O)* → Nb* + CH3O*", "values": "as above"}, {"step": "CH3O* → CH3* + O*", "times": "5", "values": "as above"}, {"step": "CH3* → CH2* + H*", "times": "5", "rev-vdW-DF2": [0.09, 0.91, 4.4, 5.9, 6.9], "r²SCAN+rVV10": [0.06, 0.94, 4.1, 5.6, 6.7], "optB88-vdW": [0.11, 0.94, 4.1, 5.6, 6.7], "RPBE": [0.25, 0.93, 4.2, 5.7, 6.7], "bonds_at_the_saddle": "C–H 1.76 Å", "log10_prefactor": 13.9}, {"step": "CH2* → CH* + H*", "times": "5", "rev-vdW-DF2": [-0.16, 0.54, 8.4, 9.2, 9.8], "r²SCAN+rVV10": [-0.18, 0.64, 7.4, 8.4, 9.1], "optB88-vdW": [-0.17, 0.58, 8.0, 8.9, 9.5], "RPBE": [-0.1, 0.6, 7.8, 8.7, 9.4], "bonds_at_the_saddle": "C–H 1.62 Å", "log10_prefactor": 14.0}, {"step": "2 CH* → C2H2*", "times": "5/2", "rev-vdW-DF2": [0.37, 1.13, 1.4, 3.5, 5.0], "r²SCAN+rVV10": [0.37, 1.32, -0.6, 1.9, 3.6], "optB88-vdW": [0.4, 1.22, 0.5, 2.7, 4.3], "RPBE": [0.22, 1.16, 1.1, 3.3, 4.8], "bonds_at_the_saddle": "C–C 1.82 Å", "log10_prefactor": 13.4}, {"step": "C2H2* → C2H2(g)", "times": "5/2", "rev-vdW-DF2": [2.67, 2.67, -10.6, -5.8, -2.4], "r²SCAN+rVV10": [2.96, 2.96, -13.6, -8.3, -4.5], "optB88-vdW": [2.61, 2.61, -9.9, -5.2, -1.9], "RPBE": [2.07, 2.07, -4.2, -0.5, 2.1], "log10_prefactor": 17.8}, {"step": "2 H* → H2*", "times": "5", "values": "as above"}, {"step": "H2* → H2(g)", "times": "5", "values": "as above"}, {"step": "Nb* → Nb(s)", "values": "as above"}, {"step": "5/7 NbSi2(s) → 1/7 Nb5Si3(s) + Si*", "times": "2", "values": "as above"}, {"step": "1/2 Nb(s) + Si* → 1/2 NbSi2(s)", "times": "2", "reaction_energy_eV": {"rev-vdW-DF2": -0.68, "r²SCAN+rVV10": -0.78, "optB88-vdW": -0.56, "RPBE": -0.66}}]}, "by_thermodynamics": {"about": "Each reactant's most favourable overall reaction by itself or with the film, whatever its rate, among the calculated solids and this network's gases, by rev-vdW-DF2's free energy at 300 °C.", "Nb(CH3O)5": {"reaction": "13/6 NbSi2(s) + Nb(CH3O)5(g) → 5/2 SiO2(s) + 19/6 NbC(s) + 11/6 SiC(s) + 15/2 H2(g)", "electronic energy, and free energy at 200, 300 and 400 °C with each gas at 1 bar, in eV": {"rev-vdW-DF2": [-8.63, -12.94, -13.51, -14.09], "r²SCAN+rVV10": [-9.37, -13.68, -14.24, -14.82], "optB88-vdW": [-9.57, -13.88, -14.44, -15.02], "RPBE": [-5.64, -9.95, -10.52, -11.1]}, "agreement": "The functionals agree on the sign at 300 °C, where they differ by up to 3.92 eV, or 30% of its mean size."}, "SiCl4": "none", "H2": "none"}, "decomposition_in_the_gas": {"method": "Single points in Gaussian bases in our DFT code, on PBE0-D3(BJ) structures, for the single steps that a search with the learned potential OrbMol-v2 found likeliest. Saddles have transition-state theory's rates, and bonds that break without one a ceiling, from rejoining at every collision. The rates are for 10 Pa of the vapour in 100 Pa of N2, and are forward ones alone, so less is lost where the products rejoin. Surfaces, chains and routes of several steps aren't counted, and can be far faster. Against 5 measured rates of silanes' and aluminium alkyls' eliminations at high pressure, the rates were off by a mean factor of 18.1 in ωB97M-V, 19.8 in PBE0-D3(BJ) and 86.0 in r²SCAN-D4. As free-energy barriers, in ωB97M-V, 8 differences between them of over 0.2 eV (0.68 on average) were 29% off, and 100% had the right sign. So ωB97M-V missed our pass mark (tenfold, with differences under 50% off and 85% right in sign). No transition metal's rate was checked, nor the slowing at low pressure. These rates aren't in the simulation.", "Nb(CH3O)5": {"fastest_at_400_°C": "Nb(CH3O)5 → Nb(CH3O)3(HCHO) + CH3OH", "doubts": ["Some of these results are doubtful; see the notes after them."], "log10 of the calculated channels' forward rate per second at 200, 300 and 400 °C": {"ωB97M-V": [-7.9, -4.1, -1.6], "PBE0-D3(BJ)": [-6.3, -3.0, -0.7], "r²SCAN-D4": [-6.2, -2.9, -0.6], "ωB97M(2)": [-7.8, -3.9, -1.5], "CCSD(T)": [-7.5, -3.8, -1.3]}, "notes_on_the_results": {"doubts": ["The total lacks Nb(CH3O)5 → NbH(CH3O)4 + HCHO, which has no rate but may be faster.", "The splitting of Nb2(CH3O)10 isn't counted as decomposition. In ωB97M-V, 0.433% of the formula units in 10 Pa are single Nb(CH3O)5 at 100 °C, and 100% at 400 °C. The total lacks their reactions with each other, and the oligomers' own channels."]}}, "SiCl4": {"fastest_at_400_°C": "SiCl4 → SiCl3 + Cl", "log10 of a ceiling on the calculated channels' forward rate per second at 200, 300 and 400 °C": {"ωB97M-V": [-33.7, -25.2, -19.3], "PBE0-D3(BJ)": [-31.8, -23.6, -18.0], "r²SCAN-D4": [-31.6, -23.5, -17.9], "ωB97M(2)": [-33.3, -24.9, -19.1], "CCSD(T)": [-32.7, -24.4, -18.6]}}, "H2": {"fastest_at_400_°C": "H2 → 2 H", "log10 of a ceiling on the calculated channels' forward rate per second at 200, 300 and 400 °C": {"ωB97M-V": [-39.8, -31.6, -25.8], "PBE0-D3(BJ)": [-38.0, -30.1, -24.5], "r²SCAN-D4": [-39.4, -31.3, -25.6], "ωB97M(2)": [-39.8, -31.6, -25.8], "CCSD(T)": [-40.2, -31.9, -26.1]}}}}, "simulated_growth": {"about": "Simulated every 25 °C. Growth is the metal's atoms a nm² in the last cycle, and counts from 0.15. It's unlimited, as in chemical vapour deposition, if it's over 30 or if a dose of the precursor by itself still deposits over a quarter as much after 200 to 1,900 s of it, on the shared steps, which lack any traps or routes that this cycle's add. That deposit may then still be changing, by tenfold or more. What one reactant deposits otherwise is named at about that share, and etching is a net loss of the metal. Such rates assume an endless supply of gas. Self-limited growth needn't be saturated, since the cycle may clear the residues that stop a reactant by itself. A window is where growth is self-limited, the metal's share of the deposit is within 9 at.% of the film's, the precursor doesn't go on depositing with its residues, and no foreign solid is named. One is named only if it's favoured at the end of every dose (in unlimited growth, of the precursor's), among the elements and the incomplete set of compounds, nearly all binary, that were calculated. The face also has to hold over one atom a nm² of each of its foreign elements, even if only in whole ligands, so a solid may be favoured within a window too. Of several, the one that gains most for each of its atoms is named, though another may be more stable. All four functionals put every checked deposition from a halide, a carbonyl or RuO4 too far uphill, by about half of its enthalpy's mean size, so a lack of growth, or etching, may be false even where they agree.", "doubt": "The precursor's carbon has no sink in the model's main runs, so any that stays shuts the face, and limits the growth by assumption. A lack of deposition by the precursor alone, or a window's upper end, is therefore no sign that it's stable. In the other limit, if its carbon can also become graphite with no barrier, which may be too easy, the precursor alone still stops up to 650 °C in rev-vdW-DF2. Other residues, or fragments that don't reach bare C, can still shut the face, so that is no sign of stability either. Near or below the simulated amounts of O* and Si*, DFT's layers rebuild the face or react, so their saturation is unsure, and a real face may go on reacting.", "rev-vdW-DF2": {"outcomes": {"50 to 100 °C": "no growth of NbSi2, with solid NbC favoured", "125 to 250 °C": "no growth of NbSi2, with solid C favoured", "275 to 475 °C": "no growth of NbSi2, with solid SiO2 favoured", "500 °C": "no growth of NbSi2, with solid NbO2 favoured", "525 to 625 °C": "etching, with solid NbO2 favoured", "650 °C": "etching, with solid NbO2 favoured; a dose converts or removes nearly all of the main solid within reach, so the amounts may depend on that assumed depth"}, "°C": [100, 150, 200, 250, 300, 350, 400], "Nb in a cycle": [0, 0, 0.0055, 0, 0, 0, 0], "Si in a cycle": [0, 0.01, 0, 0.017, 0, 0, 0], "Nb from the precursor alone, with no sink for its carbon": [0, 0.012, 0, 0, 0, 0, 0], "Nb from the precursor alone, if its residues can form solids, and its carbon graphite, with no barrier": [0, 0.012, 0.025, 0, 0, 0, 0], "still_changing_in_the_last_cycle": "150 to 200 and 275 °C", "C left in broken ligands by its first dose": [4.3, 5.1, 6.6, 9.7, 6.4, 3.1, 0.36], "at_400_°C_where_the_cycles_give_no_growth": {"left_on_each_nm2": {"O*": 15, "Si*": 6.7}, "most_limiting_step": "None was found within a few cycles, but making 2 OH* → H2O* + O* ten times faster both ways helps later. Over the last 20 of 200 more cycles the mean growth is 7.9e-05 with that haste, and 1.3e-05 without. No other step was followed so long."}}, "r²SCAN+rVV10": {"outcomes": {"50 °C": "no growth of NbSi2, with solid C favoured", "75 to 125 °C": "no growth of NbSi2, with solid NbC favoured", "150 to 225 °C": "no growth of NbSi2, with solid C favoured", "250 to 600 °C": "no growth of NbSi2, with solid SiO2 favoured", "625 to 650 °C": "etching, with solid SiO2 favoured"}, "°C": [100, 150, 200, 250, 300, 350, 400], "Nb in a cycle": [0.0075, 0, 0.011, 0, 0, 0, 0], "Si in a cycle": [0, 0, 0, 0.0058, 0.023, 0, 0], "Nb from the precursor alone, with no sink for its carbon": [0, 0.012, 0, 0.028, 0, 0, 0], "Nb from the precursor alone, if its residues can form solids, and its carbon graphite, with no barrier": [0, 0.012, 0.0058, 0.032, 0.12, 0, 0], "still_changing_in_the_last_cycle": "225 and 325 °C", "C left in broken ligands by its first dose": [0.022, 1.0, 6.4, 8.7, 7.1, 3.6, 2.8], "at_400_°C_where_the_cycles_give_no_growth": {"left_on_each_nm2": {"O*": 16, "Si*": 5.9}}}, "optB88-vdW": {"outcomes": {"50 °C": "no growth of NbSi2, with solid C favoured", "75 °C": "no growth of NbSi2, with solid NbC favoured", "100 to 200 °C": "no growth of NbSi2, with solid C favoured", "225 to 425 °C": "no growth of NbSi2, with solid SiO2 favoured", "450 °C": "no growth of NbSi2, with solid NbO2 favoured", "475 to 525 °C": "etching, with solid NbO2 favoured", "550 to 575 °C": "etching, with solid NbO2 favoured; a dose converts or removes nearly all of the main solid within reach, so the amounts may depend on that assumed depth", "600 to 650 °C": "etching; a dose converts or removes nearly all of the main solid within reach, so the amounts may depend on that assumed depth"}, "°C": [100, 150, 200, 250, 300, 350, 400], "Nb in a cycle": [0, 0, 0, 0, 0, 0, 0], "Si in a cycle": [0.011, 0.0062, 0, 0.016, 0.077, 0, 0], "Nb from the precursor alone, with no sink for its carbon": [0, 0.019, 0.021, 0, 0, 0, 0], "Nb from the precursor alone, if its residues can form solids, and its carbon graphite, with no barrier": [0, 0.021, 0.014, 0, 0, 0, 0], "still_changing_in_the_last_cycle": "125, 175 and 300 °C", "C left in broken ligands by its first dose": [4.8, 5.4, 8.6, 7.8, 4.0, 1.3, 0], "at_400_°C_where_the_cycles_give_no_growth": {"left_on_each_nm2": {"O*": 16, "Si*": 2.6, "Cl*": 0.22}}}, "RPBE": {"outcomes": {"50 to 650 °C": "no growth of NbSi2"}, "°C": [100, 150, 200, 250, 300, 350, 400], "Nb in a cycle": [0, 0, 0, 0, 0, 0, 0], "Si in a cycle": [0, 0, 0, 0, 0, 0, 0], "Nb from the precursor alone, with no sink for its carbon": [0, 0, 0, 0, 0, 0, 0], "Nb from the precursor alone, if its residues can form solids, and its carbon graphite, with no barrier": [0, 0, 0, 0, 0, 0, 0], "C left in broken ligands by its first dose": [0, 0, 0, 0, 0, 0, 0], "at_400_°C_where_the_cycles_give_no_growth": {"left_on_each_nm2": {"Si*": 2.0}, "most_limiting_step": "Nb(CH3O)5* → Nb(CH3O)4* + CH3O*, in the dose and purge of Nb(CH3O)5. Its barrier on the bare face is 0.00 eV. Made ten times faster both ways, it raises the growth a few cycles later from 2.1e-05 to 3.8e-05, the most of 21 tried that pile up no residue. Over the last 20 of 200 more cycles the mean growth is 3.7e-05 with that haste, and 2.1e-05 without."}}, "rev-vdW-DF2, if every adsorbate crowds every other": {"50 to 175 °C": "no growth of NbSi2, with solid NbC favoured", "200 to 650 °C": "no growth of NbSi2, with solid SiO2 favoured"}, "rev-vdW-DF2, if a metal atom can join or leave the film with one halogen, as at a kink": {"50 to 100 °C": "no growth of NbSi2, with solid NbC favoured", "125 to 250 °C": "no growth of NbSi2, with solid C favoured", "275 to 475 °C": "no growth of NbSi2, with solid SiO2 favoured", "500 °C": "no growth of NbSi2, with solid NbO2 favoured", "525 to 625 °C": "etching, with solid NbO2 favoured", "650 °C": "etching, with solid NbO2 favoured; a dose converts or removes nearly all of the main solid within reach, so the amounts may depend on that assumed depth"}}, "one_simulated_cycle": {"about": "Cycle 100 of rev-vdW-DF2's simulation at 400 °C, on each nm². Only the largest amounts are given.", "doses": [{"dose": "Nb(CH3O)5", "gases_given_off_less_taken_up": {}, "left_after_its_purge": {"O*": 15, "Si*": 6.7}, "change_in_solids": {}}, {"dose": "SiCl4", "gases_given_off_less_taken_up": {"SiCl4(g)": -0.011}, "left_after_its_purge": {"O*": 15, "Si*": 6.7}, "change_in_solids": {}}, {"dose": "H2", "gases_given_off_less_taken_up": {"HCl(g)": 0.034, "H2(g)": -0.021}, "left_after_its_purge": {"O*": 15, "Si*": 6.7}, "change_in_solids": {}}]}, "simulated_window_up_to_400_°C": {"rev-vdW-DF2": "none", "r²SCAN+rVV10": "none", "optB88-vdW": "none", "RPBE": "none", "agreement": "No functional has one.", "rev-vdW-DF2, if every adsorbate crowds every other": "none", "rev-vdW-DF2, if a metal atom can join or leave the film with one halogen, as at a kink": "none"}}